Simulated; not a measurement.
{"formula": "Yb4Ni10Ga21", "space_group": "C2/m", "property": "electric field gradients and quadrupole couplings", "method": {"name": "r²SCAN", "program": "our DFT code", "known_error": "In our tests on 74 crystals, 83 quadrupole couplings of various elements lay typically 10% from the measured ones, and within 25% four times in five, though small ones can be far off."}, "notes": ["The gradients are for atoms at rest. Vzz is the tensor's principal value of largest size. A coupling is the size of eQVzz/h, for the isotope's tabulated quadrupole moment Q (Stone, IAEA, INDC(NDS)-0833, 2021). A site's number counts its element's sites in the structure's order.", "Spin–orbit coupling is left out, which can move the gradients at and beside Yb. In our tests it moved some heavy elements' by next to nothing, and Bi's in Bi₂Se₃ by over half.", "The gradient at Ni1, Ni2, Ni3 and Ni5 is less sure than the known error says. In our repeats of gradients over 0.3 × 10²¹ V/m² that passed our other checks, our DFT code's and VASP's sizes differed by over a quarter at 17 of 48 sites of Ni and 12 of 44 of Ir, against 4% of all others.", "The remaining notes are on the crystal's structure and ground state.", "One compound that might be among its lowest competing phases, Yb₂Ni₅Ga₅ (structure by analogy, space group Pm, with 36 atoms in its primitive cell), went uncalculated, so the energy above the hull may be too low.", "r²SCAN binds trivalent Yb too weakly, by about 0.6 eV for each Yb atom beyond its usual error, and divalent YbCl₂ by 0.4, in our tests against measurement. It also puts Yb's filled 4f levels too high, which narrows the gap of a compound of divalent Yb or closes it."], "caution": "Some of these results are doubtful; see the notes after them.", "structure": {"cell": {"a": 20.747, "b": 4.033, "c": 15.284, "beta": 124.91}, "sites": [["Yb", "4i", 0.2705, 0, 0.6765], ["Yb", "4i", 0.3805, 0, 0.1671], ["Ni", "4i", 0.0007, 0, 0.6842], ["Ni", "4i", 0.1521, 0, 0.3882], ["Ni", "4i", 0.2502, 0, 0.8851], ["Ni", "4i", 0.3692, 0, 0.3975], ["Ni", "4i", 0.476, 0, 0.8951], ["Ga", "2a", 0, 0, 0], ["Ga", "4i", 0.0395, 0, 0.8674], ["Ga", "4i", 0.1025, 0, 0.4988], ["Ga", "4i", 0.1147, 0, 0.2041], ["Ga", "4i", 0.1259, 0, 0.6945], ["Ga", "4i", 0.2035, 0, 0.0036], ["Ga", "4i", 0.2538, 0, 0.2072], ["Ga", "4i", 0.2992, 0, 0.4972], ["Ga", "4i", 0.3827, 0, 0.9472], ["Ga", "4i", 0.4351, 0, 0.7062], ["Ga", "4i", 0.494, 0, 0.4089]], "relaxed_in": "r²SCAN", "starting_structure": "a calculated one from the Materials Project"}, "values": {"sites": {"Yb1": {"Vzz_1e21_V_per_m2": null}, "Yb2": {"Vzz_1e21_V_per_m2": null}, "Ni1": {"Vzz_1e21_V_per_m2": -1.84, "asymmetry": 0.15, "isotope": "61Ni", "quadrupole_coupling_size_MHz": 7.22, "highest_NQR_line_MHz": 3.62}, "Ni2": {"Vzz_1e21_V_per_m2": -1.6, "asymmetry": 0.22, "isotope": "61Ni", "quadrupole_coupling_size_MHz": 6.28, "highest_NQR_line_MHz": 3.16}, "Ni3": {"Vzz_1e21_V_per_m2": -0.68, "asymmetry": 0.74, "isotope": "61Ni", "quadrupole_coupling_size_MHz": 2.66, "highest_NQR_line_MHz": 1.45}, "Ni4": {"Vzz_1e21_V_per_m2": null}, "Ni5": {"Vzz_1e21_V_per_m2": -1.88, "asymmetry": 0.9, "isotope": "61Ni", "quadrupole_coupling_size_MHz": 7.36, "highest_NQR_line_MHz": 4.15}, "Ga1": {"Vzz_1e21_V_per_m2": 9.23, "asymmetry": 0.51, "Vzz_axis": "at 88° to its shortest bond (to Ni)", "isotope": "69Ga", "quadrupole_coupling_size_MHz": 38.2, "highest_NQR_line_MHz": 19.9}, "Ga2": {"Vzz_1e21_V_per_m2": -4.66, "asymmetry": 0.91, "Vzz_axis": "towards a neighbouring Ga", "isotope": "69Ga", "quadrupole_coupling_size_MHz": 19.3, "highest_NQR_line_MHz": 10.9}, "Ga3": {"Vzz_1e21_V_per_m2": -5.77, "asymmetry": 0.71, "Vzz_axis": "at 14° to its shortest bond (to Ni)", "isotope": "69Ga", "quadrupole_coupling_size_MHz": 23.9, "highest_NQR_line_MHz": 12.9}, "Ga4": {"Vzz_1e21_V_per_m2": 4.22, "asymmetry": 0.9, "Vzz_axis": "at 55° to its shortest bond (to Ni)", "isotope": "69Ga", "quadrupole_coupling_size_MHz": 17.4, "highest_NQR_line_MHz": 9.82}, "Ga5": {"Vzz_1e21_V_per_m2": -3.08, "asymmetry": 0.93, "Vzz_axis": "at 56° to its shortest bond (to Ni)", "isotope": "69Ga", "quadrupole_coupling_size_MHz": 12.7, "highest_NQR_line_MHz": 7.22}, "Ga6": {"Vzz_1e21_V_per_m2": 5.97, "asymmetry": 0.38, "Vzz_axis": "at 87° to its shortest bond (to Ni)", "isotope": "69Ga", "quadrupole_coupling_size_MHz": 24.7, "highest_NQR_line_MHz": 12.6}, "Ga7": {"Vzz_1e21_V_per_m2": 6.83, "asymmetry": 0.24, "Vzz_axis": "at 90° to its shortest bond (to Ni)", "isotope": "69Ga", "quadrupole_coupling_size_MHz": 28.2, "highest_NQR_line_MHz": 14.3}, "Ga8": {"Vzz_1e21_V_per_m2": 2.2, "asymmetry": 0.3, "Vzz_axis": "along a", "isotope": "69Ga", "quadrupole_coupling_size_MHz": 9.11, "highest_NQR_line_MHz": 4.62}, "Ga9": {"Vzz_1e21_V_per_m2": -11.5, "asymmetry": 0.9, "Vzz_axis": "towards a neighbouring Ni", "isotope": "69Ga", "quadrupole_coupling_size_MHz": 47.7, "highest_NQR_line_MHz": 26.9}, "Ga10": {"Vzz_1e21_V_per_m2": 2.83, "asymmetry": 0.76, "Vzz_axis": "towards a neighbouring Ni", "isotope": "69Ga", "quadrupole_coupling_size_MHz": 11.7, "highest_NQR_line_MHz": 6.38}, "Ga11": {"Vzz_1e21_V_per_m2": 0.9, "asymmetry": 0.67, "Vzz_axis": "along b", "isotope": "69Ga", "quadrupole_coupling_size_MHz": 3.73, "highest_NQR_line_MHz": 2.0}}}, "ground_state": {"method": "r²SCAN", "program": "our DFT code", "energy_above_hull_meV_per_atom": 20, "magnetic_order": "none"}, "notes_on_the_results": {"notes": ["In 10²¹ V/m², Vzz comes out as +10.1 (asymmetry 0.28) at Yb1 and +13.1 (asymmetry 0.15) at Yb2. That isn't given as a value, since the f shell may be partly filled, and this calculation can't be relied on for which of its orbitals are filled.", "In 10²¹ V/m², Vzz comes out as −0.43 (asymmetry 1.00) at Ni4. That isn't given as a value, since it changes much with the k-points.", "By Löwdin's projections, Ga1's p orbital along the axis of Vzz holds 0.64 electrons, and the two across it 0.82 each on average; Ga7's p orbital along the axis of Vzz holds 0.64 electrons, and the two across it 0.78 each on average; Ga9's p orbital along the axis of Vzz holds 0.82 electrons, and the two across it 0.59 each on average. These counts move charge from anions to cations, so they compare only between sites with like neighbours, and to about 0.03 electron. In our tests such counts followed large changes of a gradient, but not always those of about 10%.", "At Ni1, Ni2, Ni3 and Ni5, a coarser mesh of k-points may change the gradient by up to a quarter, or by 0.04 × 10²¹ V/m² where it is small.", "Where the asymmetry is near 1, Vzz's sign and axis say little.", "The remaining notes are on the crystal's structure and ground state.", "Spin–orbit coupling takes the ground state's density of states at the Fermi level from 0.46 to 0.71 per eV per atom. So large a change may come from a sharp peak, and is then unreliable."]}, "run_times": {"this_property": ["Our DFT code, r²SCAN single point with electric field gradients, 2 runs (35 atoms): 2.7 min (120 k-points) and 4.2 min (225 k-points) on 16 vCPUs (Intel Xeon).", "Our DFT code, r²SCAN single point (35 atoms, 192 k-points): 7.4 min on 16 vCPUs (Intel Xeon).", "Together these used 3.8 vCPU-hours."]}}